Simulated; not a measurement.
{"formula": "Zr2GeC", "space_group": "P6_3/mmc", "property": "electric field gradients and quadrupole couplings", "method": {"name": "r²SCAN", "program": "dft", "known_error": "In our tests on 74 crystals, 83 quadrupole couplings of various elements lay typically 10% from the measured ones, and within 25% four times in five, though small ones can be far off."}, "notes": ["The gradients are for atoms at rest. Vzz is the tensor's principal value of largest size. A coupling is the size of eQVzz/h, for the isotope's tabulated quadrupole moment Q (Stone, IAEA, INDC(NDS)-0833, 2021)."], "caution": "Some of these results are doubtful; see the notes after them.", "structure": {"cell": {"a": 3.343, "c": 13.69}, "sites": [["Zr", "4f", "1/3", "2/3", 0.593], ["Ge", "2c", "1/3", "2/3", 0.25], ["C", "2a", 0, 0, 0]], "relaxed_in": "r²SCAN", "starting_structure": "a calculated one from the Open Quantum Materials Database"}, "values": {"sites": {"Zr": {"Vzz_1e21_V_per_m2": 1.11, "asymmetry": 0.0, "isotope": "91Zr", "quadrupole_coupling_size_MHz": 4.72, "highest_NQR_line_MHz": 1.42}, "Ge": {"Vzz_1e21_V_per_m2": -21.7, "asymmetry": 0.0, "Vzz_axis": "along c", "isotope": "73Ge", "quadrupole_coupling_size_MHz": 103, "highest_NQR_line_MHz": 17.2}, "C": {"Vzz_1e21_V_per_m2": 0.1, "asymmetry": 0.0}}}, "ground_state": {"method": "r²SCAN", "program": "dft", "energy_above_hull_meV_per_atom": 43, "magnetic_order": "none"}, "notes_on_the_results": {"notes": ["By Löwdin's projections, Ge's p orbital along the axis of Vzz holds 1.24 electrons, and the two across it 0.85 each on average. These counts move charge from anions to cations, so they compare only between sites with like neighbours, and to about 0.03 electron. In our tests such counts followed large changes of a gradient, but not always those of about 10%.", "At Zr and C, a coarser mesh of k-points may change the gradient by up to a quarter, or by 0.04 × 10²¹ V/m² where it is small."]}, "run_times": {"this_property": ["r²SCAN single point with electric field gradients (8 atoms, 3,456 k-points): 11 s on 16 vCPUs (AMD EPYC).", "r²SCAN single point with electric field gradients (8 atoms, 1,805 k-points): 18 s on 4 vCPUs (AMD EPYC).", "r²SCAN single point (8 atoms, 900 k-points): 17 s on 4 vCPUs (AMD EPYC).", "Together these used 5.3 vCPU-minutes."]}}